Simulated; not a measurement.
{"series": "Capture at the levels of Sc_Si–C_i in 4H-SiC", "what_changes": "the charge", "about": "These values are gathered from the members' own records, and the series may have further members that aren't given here. A pair of members is compared in the methods that have both. The methods disagree on it if two put it in opposite orders, each by more than any stated margin, and it's otherwise too close to tell if one is within that margin. Signs are counted likewise. A percentage is null where the mean size is within the margin. Agreement between methods doesn't show that they're right.", "quantities": [{"quantity": "the level above the valence band, in eV", "methods_and_checks": ["DFT, in supercells of 120 to 224 sites, with the screened hybrid HSE06, r²SCAN with 1/ε∞ of exact exchange (DD-r²SCAN), the middle-range hybrid HISS and plain r²SCAN. Each has its own band edges and its own curves, along the line between the two charges' minima. A small v is a vacancy. HSE06's levels passed their lab check, missing 55 measured ones, mostly in Si, Ge and GaN, by 0.13 eV on average (10% of the gap), while HISS's and r²SCAN's failed it. HSE06's differences within a host missed by 0.14 eV, nearly their own mean size, its only three in oxides were about 0.4 eV too shallow, and no gate oxide or silicon nitride was checked."], "members": [{"member": "(+3/+2)", "note": "It lies on the quasi-cubic site of Si. +2 is never the stable charge. Its own record has further notes. It's outside the gap in r²SCAN. The search for starts, in HSE06 or r²SCAN, met a state well under its own lowest Sc_Si–C_i(+3), at this charge or another, in which the host had rearranged further or another defect had formed. That state wasn't taken as a start.", "HSE06": 0.28, "DD-r²SCAN": 0.35, "HISS": 0.49, "r²SCAN": -0.08}, {"member": "(+1/0)", "note": "It lies on the quasi-cubic site of Si. Its own record has further notes.", "HSE06": 1.59, "DD-r²SCAN": 1.67, "HISS": 1.81, "r²SCAN": 1.22}, {"member": "(0/-1)", "note": "It lies on the quasi-cubic site of Si. Its own record has further notes.", "HSE06": 2.04, "DD-r²SCAN": 2.21, "HISS": 2.36, "r²SCAN": 1.7}, {"member": "(-1/-2)", "note": "It lies on the quasi-cubic site of Si."}]}, {"quantity": "the mean of the two charges' relaxation energies, in eV"}, {"quantity": "the classical barrier to capturing an electron, in eV, where the level is in the gap and the curves give one under 2.5", "methods_and_checks": ["DFT, in supercells of 120 to 224 sites, with the screened hybrid HSE06, r²SCAN with 1/ε∞ of exact exchange (DD-r²SCAN), the middle-range hybrid HISS and plain r²SCAN. Each has its own band edges and its own curves, along the line between the two charges' minima. A small v is a vacancy. These missed their lab check: half of 16 in HSE06 were 0.12 to 2.3 eV where the measured activation energy is under 0.09, so a high one doesn't show that the real capture is slow."], "members": [{"member": "(+3/+2)", "note": "It lies on the quasi-cubic site of Si. +2 is never the stable charge. Its own record has further notes. HSE06's is over 2.5."}, {"member": "(+1/0)", "note": "It lies on the quasi-cubic site of Si. Its own record has further notes. HSE06's, DD-r²SCAN's, HISS's and r²SCAN's rest on an extended curve."}, {"member": "(0/-1)", "note": "It lies on the quasi-cubic site of Si. Its own record has further notes.", "r²SCAN": 0.08}, {"member": "(-1/-2)", "note": "It lies on the quasi-cubic site of Si.", "HSE06": 0.0}]}, {"quantity": "the classical barrier to capturing a hole, in eV, where the level is in the gap and the curves give one under 2.5", "methods_and_checks": ["DFT, in supercells of 120 to 224 sites, with the screened hybrid HSE06, r²SCAN with 1/ε∞ of exact exchange (DD-r²SCAN), the middle-range hybrid HISS and plain r²SCAN. Each has its own band edges and its own curves, along the line between the two charges' minima. A small v is a vacancy. These missed their lab check: half of 16 in HSE06 were 0.12 to 2.3 eV where the measured activation energy is under 0.09, so a high one doesn't show that the real capture is slow."], "members": [{"member": "(+3/+2)", "note": "It lies on the quasi-cubic site of Si. +2 is never the stable charge. Its own record has further notes.", "HSE06": 0.03, "HISS": 0.0}, {"member": "(+1/0)", "note": "It lies on the quasi-cubic site of Si. Its own record has further notes. HSE06's and DD-r²SCAN's rest on an extended curve."}, {"member": "(0/-1)", "note": "It lies on the quasi-cubic site of Si. Its own record has further notes. HSE06's, DD-r²SCAN's, HISS's and r²SCAN's rest on an extended curve."}, {"member": "(-1/-2)", "note": "It lies on the quasi-cubic site of Si. HSE06's is over 2.5. r²SCAN's rests on an extended curve."}]}]}